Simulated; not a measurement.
{"formula": "LiFe2Cl6", "space_group": "C2", "property": "refractive index and optical absorption", "method": {"name": "r²SCAN+U+rVV10 by independent particles, moved to HSE06's gap, without excitons, local fields, phonons or spin–orbit coupling", "program": "dft", "known_error": "We have no test on magnets, and in our tests on 54 other crystals with direct gaps over 1.2 eV, it missed the refractive index measured below the gap by 3% on average."}, "notes": ["In a magnet one shift for all transitions is crude, and those within an ion's own shell, which colour many such crystals, are missing.", "The onsets share the error of HSE06's gap. In our tests on 44 magnetic insulators of 3d metals, HSE06 missed the measured gap, mostly an edge of absorption, by 0.7 eV on average, and was usually too wide.", "Coordinates of k are in the reciprocal axes of the conventional cell.", "The remaining notes are on the crystal's structure and ground state.", "In our tests on five chlorides and bromides, the gap in r²SCAN with a U was up to 1.5 eV too narrow.", "r²SCAN+U+rVV10 can choose the wrong magnetic order, or give one to a crystal that really has none.", "With a U, an order of the d orbitals can distort a crystal far more than it really does."], "caution": "Some of these results are doubtful; see the notes after them.", "values": {"refractive_index_at_long_wavelengths": 1.87, "electronic_permittivity": 3.5, "refractive_index_at_589_nm": 1.99, "refractive_index_at_589_nm_by_polarisation": {"at 32° from c": 1.94, "along b": 1.99, "at 43° from a": 2.04}, "birefringence_at_long_wavelengths": 0.048, "birefringence_at_589_nm": 0.092, "abbe_number": null, "onset_of_direct_absorption_at_1_per_μm_eV": 1.96, "onset_above_band_gap_eV": 0.07, "onset_of_direct_absorption_at_10_per_μm_eV": 3.28, "direct_absorption_at_589_nm_per_μm": 0.9, "efficiency_of_an_ideal_solar_cell_0.5_μm_thick_by_direct_absorption_percent": 10.7}, "structure": {"cell": {"a": 12.239, "b": 11.048, "c": 6.395, "beta": 100.33}, "sites": [["Li", "2a", 0, 0, 0], ["Li", "2b", 0, 0.2004, 0.5], ["Fe", "4c", 0.1934, 0.5137, 0.5541], ["Fe", "4c", 0.2063, 0.7016, 0.0466], ["Cl", "4c", 0.1076, 0.1795, 0.8616], ["Cl", "4c", 0.1183, 0.8541, 0.8618], ["Cl", "4c", 0.1238, 0.0177, 0.3776], ["Cl", "4c", 0.1286, 0.353, 0.3743], ["Cl", "4c", 0.1286, 0.6773, 0.3662], ["Cl", "4c", 0.1311, 0.5202, 0.8625]], "relaxed_in": "r²SCAN+U+rVV10 (U = 2.5 eV on Fe)", "starting_structure": "a calculated one from the Alexandria database"}, "ground_state": {"method": "r²SCAN+U+rVV10", "program": "dft", "energy_above_hull_meV_per_atom": 74, "magnetic_order": "antiferromagnetic", "kind_of_order_is_decided_in_this_method": false}, "notes_on_the_results": {"notes": ["Every transition is moved up by 0.52 eV, which makes the least direct gap 1.95 eV, as in HSE06. The band gap in HSE06 is 1.89 eV, and without phonons nothing is absorbed between the two.", "The transition across r²SCAN+U+rVV10's least direct gap, at the zone-boundary point k = (0.5, 0.5, −0.5), is forbidden or nearly so: its Kane energy 2|p|²/m is under 0.01 eV. No transition at that point up to 3.0 eV higher has a mean Kane energy of 1 eV.", "Some polarisation reaches 1 per μm at 1.95 eV, but from 2.21 to 2.64 eV none does, and only at 2.75 eV do they all. The first polarisation lies at 39° from a and the last perpendicular to the bc plane, 27° apart. In between, the strongest absorption falls back to 0.00 per μm, at 2.36 eV.", "Up to 9 eV, the mean ε₂, smoothed by 0.1 eV, has peaks of 2.2 at 3.7 eV, 1.3 at 5.6 eV, 1.3 at 6.5 eV and 1.5 at 7.1 eV.", "Light of 589 nm lies above the direct gap, so the index there is the real part of a complex one, which we haven't tested and which can change fast with the wavelength. The mean index rises by 0.1141 from 656 to 486 nm, for an Abbe number of 8.7, which doesn't count, since the crystal absorbs at or near those wavelengths.", "Sunlight (AM1.5G) offers 17.3 mA/cm² above the band gap of 1.89 eV, of which a film 500 nm thick on a mirror, with no reflection at its front, absorbs 7.4 by direct transitions. With only the radiative loss of a perfect absorber with that gap, a film's efficiency would be 10.7%.", "A weaker band lies below the main absorption, and the onset at 1 per μm may be either's.", "The remaining notes are on the crystal's structure and ground state.", "The crystal's relaxation moved far from the starting structure.", "The crystal's relaxation began in space group C2/c with 18 atoms in the primitive cell, and didn't keep that symmetry.", "The magnetic order is undecided, since the lowest states are too close to rank with confidence.", "The gap depends on the order: in r²SCAN+U+rVV10 and on the same k-points, another state, with a net moment of 1.0 μB per formula unit, has a gap that is 0.05 eV narrower."]}, "run_times": {"this_property": ["HSE06 single point with band energies (18 atoms, 24 k-points, bands at 4 k-points, spin-polarised): 3.0 min on 16 vCPUs (Intel Xeon).", "r²SCAN+U+rVV10 single point with independent-particle optics (18 atoms, 90 k-points, 176 bands, k·p interpolation between the k-points, spin-polarised): 78 s on 16 vCPUs (AMD EPYC).", "r²SCAN+U+rVV10 single point with independent-particle optics (18 atoms, 90 k-points, 1 k-point for the optics, 47 empty bands, spin-polarised): 5.7 min on 16 vCPUs (Intel Xeon).", "Together these used 2.7 vCPU-hours."]}}